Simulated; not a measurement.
{"formula": "ZrNiRhZn", "space_group": "I-4m2", "property": "electric field gradients and quadrupole couplings", "method": {"name": "r²SCAN", "program": "our DFT code", "known_error": "In our tests on 74 crystals, 83 quadrupole couplings of various elements lay typically 10% from the measured ones, and within 25% four times in five, though small ones can be far off."}, "notes": ["The gradients are for atoms at rest. Vzz is the tensor's principal value of largest size. A coupling is the size of eQVzz/h, for the isotope's tabulated quadrupole moment Q (Stone, IAEA, INDC(NDS)-0833, 2021).", "The gradient at Ni is less sure than the known error says. In our repeats of gradients over 0.3 × 10²¹ V/m² that passed our other checks, our DFT code's and VASP's sizes differed by over a quarter at 17 of 48 sites of Ni and 12 of 44 of Ir, against 4% of all others."], "caution": "Some of these results are doubtful; see the notes after them.", "structure": {"cell": {"a": 4.084, "c": 7.03}, "sites": [["Zr", "2a", 0, 0, 0], ["Ni", "2c", 0, 0.5, 0.25], ["Rh", "2d", 0, 0.5, 0.75], ["Zn", "2b", 0, 0, 0.5]], "relaxed_in": "r²SCAN", "starting_structure": "a calculated one from the Alexandria database"}, "values": {"sites": {"Zr": {"Vzz_1e21_V_per_m2": -0.23, "asymmetry": 0.0, "isotope": "91Zr", "quadrupole_coupling_size_MHz": 0.988, "highest_NQR_line_MHz": 0.296}, "Ni": {"Vzz_1e21_V_per_m2": -0.21, "asymmetry": 0.0, "isotope": "61Ni", "quadrupole_coupling_size_MHz": 0.82, "highest_NQR_line_MHz": 0.41}, "Rh": {"Vzz_1e21_V_per_m2": 1.08, "asymmetry": 0.0}, "Zn": {"Vzz_1e21_V_per_m2": -1.39, "asymmetry": 0.0, "Vzz_axis": "along c", "isotope": "67Zn", "quadrupole_coupling_size_MHz": 4.1, "highest_NQR_line_MHz": 1.23}}}, "ground_state": {"method": "r²SCAN", "program": "our DFT code", "energy_above_hull_meV_per_atom": 52, "magnetic_order": "none"}, "notes_on_the_results": {"notes": ["At Zr, Ni and Rh, a coarser mesh of k-points may change the gradient by up to a quarter, or by 0.04 × 10²¹ V/m² where it is small."]}, "run_times": {"this_property": ["Our DFT code, r²SCAN single point with electric field gradients (4 atoms, 18,000 k-points): 32 s on 16 vCPUs (AMD EPYC).", "Our DFT code, r²SCAN single point with electric field gradients (4 atoms, 6,400 k-points): 30 s on 4 vCPUs (AMD EPYC).", "Together these used 11 vCPU-minutes."]}}